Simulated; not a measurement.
{"formula": "K17Fe5O16", "space_group": "Cm", "property": "surface energy and band edges", "of": {"face": "(1 1 0)", "terminations": ["half a plane of K, with half a plane of K at 0.52 Å, O at 0.81 Å, half a plane of K at 1.06 Å, O at 1.35 Å and K at 1.53 Å beneath it as cut", "half a plane of K, with half a plane of K at 0.51 Å, O at 0.80 Å, half a plane of K at 1.04 Å, O at 1.35 Å and 2 K at 1.57 Å beneath it as cut"]}, "method": {"name": "r²SCAN+U (U = 2.5 eV on Fe) on a slab", "program": "dft"}, "notes": ["The cut isn't flat, but goes round some atoms.", "The cut breaks 18.1 K–O (2.61 to 2.80 Å) bonds per nm², for the two new faces together.", "The slab's two sides differ, so its energy and stress are their means, and any pair of numbers is in the order of the terminations.", "With a U, the d or f electrons at a face may have several states, and no other was sought.", "The slab is bare and stoichiometric. A learned potential (PET-OMat) chose its cut and starting positions, from which r²SCAN+U relaxed it, with its middle held.", "The remaining notes are on the crystal's structure and ground state.", "In our tests on oxides, the gap in r²SCAN with a U missed measured ones by 0.5 eV on average, and was about as often too wide as too narrow.", "r²SCAN+U can choose the wrong magnetic order, or give one to a crystal that really has none."], "caution": "Some of these results are doubtful; see the notes after them.", "values": {"mean_surface_energy_J_per_m2": null, "ionisation_energy_eV": null, "electron_affinity_eV": null}, "structure": {"cell": {"a": 6.699, "b": 35.842, "c": 6.687, "beta": 119.23}, "sites": [["K", "2a", 0, 0, 0], ["K", "4b", -0.0013, 0.1683, 0.0214], ["K", "4b", 0.0394, 0.4533, 0.4156], ["K", "4b", 0.041, 0.3607, 0.4316], ["K", "4b", 0.0556, 0.2666, 0.4256], ["K", "4b", 0.4405, 0.2256, 0.873], ["K", "4b", 0.4521, 0.1376, 0.8875], ["K", "4b", 0.4548, 0.0459, 0.8734], ["K", "4b", 0.4949, 0.4158, 0.2922], ["Fe", "2a", 0.9972, 0, 0.4901], ["Fe", "4b", 0.4966, 0.4107, 0.8029], ["Fe", "4b", 0.4959, 0.3212, 0.4993], ["O", "2a", 0.2669, 0, 0.4728], ["O", "2a", 0.73, 0, 0.206], ["O", "4b", -0.0008, 0.1286, 0.6126], ["O", "4b", 0.2262, 0.3151, 0.2172], ["O", "4b", 0.2282, 0.4074, 0.8219], ["O", "4b", 0.2629, 0.0926, 0.0876], ["O", "4b", 0.2644, 0.1866, 0.4796], ["O", "4b", 0.497, 0.457, 0.6585], ["O", "4b", 0.4959, 0.2869, 0.7132]], "relaxed_in": "r²SCAN+U (U = 2.5 eV on Fe)", "starting_structure": "a calculated one from the Materials Project", "slab": {"atoms": 114, "thickness_A": 17.3, "surface_cell": {"a": 6.69, "b": 18.23, "gamma": 95.1}}}, "ground_state": {"method": "r²SCAN+U", "program": "dft", "energy_above_hull_meV_per_atom": 0, "magnetic_order": "ferrimagnetic", "kind_of_order_is_decided_in_this_method": false}, "notes_on_the_results": {"notes": ["More than 3.5 Å below the face, neighbouring atoms move 0.5 Å against each other as the slab relaxes, so it may no longer be a piece of this crystal. So its figures are unreliable, and none is given as a value.", "The remaining notes are on the crystal's structure and ground state.", "The magnetic order is undecided, since the lowest states are too close to rank with confidence."], "on_the_method": {"known_error": "None applies, since it gives no value."}}, "run_times": {"this_property": ["The learned potential PET-OMat, first guess at the structure, which DFT may not use (38 atoms): 17 s on 4 vCPUs (Intel Xeon).", "The learned potential PET-OMat, screening and relaxations of candidate slabs, 4 runs: from 1.8 min (at most 96 atoms, 1 face) to 9.8 min (at most 200 atoms, 10 faces) on 16 vCPUs (AMD EPYC), summing to 22 min.", "r²SCAN+U relaxation in a fixed cell, 9 runs (spin-polarised, cell with vacuum): from 52 s (38 atoms, 9 k-points, 5 steps) to 19 min (76 atoms, 12 k-points, 5 steps) on 16 vCPUs, summing to 75 min.", "r²SCAN+U relaxation in a fixed cell (114 atoms, 12 k-points, spin-polarised, cell with vacuum, 10 steps): 22 min on 32 vCPUs (Intel Xeon).", "r²SCAN+U single point, 19 runs (spin-polarised): from 33 s (38 atoms, 45 k-points) to 24 min (76 atoms, 27 k-points, cell with vacuum) on 16 vCPUs, summing to 2.4 h.", "r²SCAN+U single point (38 atoms, 4 k-points, spin-polarised, cell with vacuum): 70 s on 4 vCPUs (Intel Xeon).", "r²SCAN+U single point, 5 runs (114 atoms, 27 k-points, spin-polarised, cell with vacuum): 13 to 36 min each on 32 vCPUs (Intel Xeon), summing to 2.1 h.", "r²SCAN+U single point with band energies, 3 runs (spin-polarised): from 12 s (38 atoms, 9 k-points, bands at 1 k-point) to 14 min (114 atoms, 10 k-points, bands at 11 k-points, cell with vacuum) on 16 vCPUs, summing to 20 min.", "r²SCAN+U single point with band energies, 2 runs (114 atoms, 27 k-points, bands at 11 k-points, spin-polarised, cell with vacuum): 14 to 34 min each on 32 vCPUs (Intel Xeon).", "HSE06 single point with band energies (38 atoms, 9 k-points, bands at 4 k-points, spin-polarised): 93 s on 32 vCPUs (Intel Xeon).", "HSE06 single point (38 atoms, 4 k-points, spin-polarised, cell with vacuum): 43 s on 16 vCPUs (AMD EPYC).", "HSE06 single point, 2 runs (76 atoms, 6 k-points, spin-polarised, cell with vacuum): 11 to 19 min each on 32 vCPUs (Intel Xeon).", "Together these used 190 vCPU-hours.", "These runs were for 5 cuts of its faces together."]}}